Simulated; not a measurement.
{"formula": "Sr2MnAlS5", "space_group": "P1", "property": "altermagnetism and spin splitting", "method": {"name": "r²SCAN", "program": "dft", "known_error": "Its classing of a given order agreed with a second analysis for all 137 antiferromagnets in our tests, so it is as sure as the calculated order and structure."}, "notes": ["The remaining notes are on the crystal's structure and ground state.", "r²SCAN can choose the wrong magnetic order, or give one to a crystal that really has none."], "caution": "The crystal's structure or ground state is in some doubt; see the notes after the results.", "structure": {"cell": {"a": 7.757, "b": 8.669, "c": 12.789, "alpha": 86.47, "beta": 74.04, "gamma": 77.08}, "sites": [["Sr", "1a", 0, 0, 0], ["Sr", "1a", 0.0532, 0.4961, 0.135], ["Sr", "1a", 0.1859, 0.9649, 0.6352], ["Sr", "1a", 0.3848, 0.4614, 0.4999], ["Sr", "1a", 0.5001, 0.9999, 0.9999], ["Sr", "1a", 0.5531, 0.4966, 0.1352], ["Sr", "1a", 0.6862, 0.9648, 0.6351], ["Sr", "1a", 0.8846, 0.4612, 0.5001], ["Mn", "1a", 0.2762, 0.312, 0.7851], ["Mn", "1a", 0.3168, 0.1492, 0.2851], ["Mn", "1a", 0.7751, 0.312, 0.7868], ["Mn", "1a", 0.816, 0.1492, 0.2867], ["Al", "1a", 0.0778, 0.863, 0.3819], ["Al", "1a", 0.3937, 0.5981, 0.8819], ["Al", "1a", 0.5773, 0.8632, 0.3819], ["Al", "1a", 0.8941, 0.5981, 0.8819], ["S", "1a", 0.0488, 0.7276, 0.5341], ["S", "1a", 0.1019, 0.312, 0.6607], ["S", "1a", 0.1427, 0.1491, 0.1607], ["S", "1a", 0.1882, 0.6154, 0.7791], ["S", "1a", 0.2332, 0.423, 0.3115], ["S", "1a", 0.2973, 0.7334, 0.0341], ["S", "1a", 0.3295, 0.0382, 0.8115], ["S", "1a", 0.3806, 0.8456, 0.2791], ["S", "1a", 0.3962, 0.348, 0.937], ["S", "1a", 0.4546, 0.1133, 0.437], ["S", "1a", 0.5488, 0.7279, 0.5341], ["S", "1a", 0.6022, 0.3115, 0.6599], ["S", "1a", 0.6427, 0.1496, 0.1599], ["S", "1a", 0.6882, 0.6148, 0.7794], ["S", "1a", 0.7333, 0.423, 0.3117], ["S", "1a", 0.7975, 0.7335, 0.0341], ["S", "1a", 0.8294, 0.0381, 0.8117], ["S", "1a", 0.8801, 0.8466, 0.2794], ["S", "1a", 0.8966, 0.3483, 0.9376], ["S", "1a", 0.9556, 0.1129, 0.4375]], "relaxed_in": "r²SCAN", "starting_structure": "a calculated one from the Alexandria database"}, "values": {"is_altermagnet": false, "largest_spin_moment_within_a_sphere_μB": 3.67, "best_other_order_less_best_altermagnet_meV_per_magnetic_atom": -86}, "ground_state": {"method": "r²SCAN", "program": "dft", "energy_above_hull_meV_per_atom": 52, "magnetic_order": "antiferromagnetic"}, "notes_on_the_results": {"notes": ["In the calculated order, spins are opposed in half of the Mn1–Mn3 pairs at 3.88 Å and in half of the Mn2–Mn4 pairs at 3.88 Å. An element's sites are numbered as they come in the structure. The real crystal's pattern can be another.", "It isn't an altermagnet, since a translation takes one spin's atoms to the other's, which makes the two spins' bands the same at every k-point. Of the orders that were searched, the best altermagnet lies 86 meV per Mn higher.", "The remaining notes are on the crystal's structure and ground state.", "The crystal's structure is within 0.1 Å of space group Cc.", "The crystal's relaxation began in space group Cmc2_1 with 18 atoms in the primitive cell, and didn't keep that symmetry.", "Against the structure on which the magnetic orders were first compared, the lowest one's relaxation strains the crystal by up to 1.9% and shifts atoms by up to 0.30 Å.", "Without a U, the gap in r²SCAN of a compound with moments on an open d shell can be several times too narrow."]}}